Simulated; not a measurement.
{"formula": "CaBeB2O5", "space_group": "P2_1/c", "property": "electronic permittivity and Born charges", "method": {"name": "HSE06 perturbation theory, with the ions held, on the structure from r²SCAN", "program": "dft", "known_error": "In our tests of HSE06 on 19 crystals without moments, the electronic permittivity was typically 2% from the measured one, and at worst 35% too low."}, "notes": ["The indices and the reflectance, at normal incidence, hold well below the gap and above the vibrations, and the polarisability is by Clausius and Mossotti's relation. A single permittivity is a mean over directions, and the single index and the reflectance follow from the mean electronic permittivity. The principal indices are listed lowest first, and the birefringence is their spread.", "Tensors have x along a and y in the plane of a and b, and a Born tensor is that of the atom at its site's listed position, with a row for each direction of the field. An element's sites are numbered in the structure's order.", "The structure's stability wasn't tested in HSE06.", "The remaining notes are on the crystal's structure and ground state.", "The gap in r²SCAN is typically 20 to 30% too narrow, by our tests."], "values": {"electronic_permittivity": 2.84, "refractive_index": 1.69, "principal_refractive_indices": [1.67, 1.689, 1.7], "birefringence": 0.029, "reflectance_below_the_gap": 0.065, "electronic_polarisability_Å3_per_formula_unit": 7.44, "electronic_permittivity_tensor": [[2.89, 0, 0], [0, 2.79, 0], [0, 0, 2.85]], "born_charges_e": [{"site": "Ca", "mean": 2.48, "tensor": [[2.44, -0.01, 0.01], [0.01, 2.52, 0.09], [0.01, -0.12, 2.48]]}, {"site": "Be", "mean": 1.84, "tensor": [[1.99, -0.12, -0.05], [0.03, 1.69, -0.06], [0.04, 0.02, 1.82]]}, {"site": "B1", "mean": 2.08, "tensor": [[2.5, 0.09, -0.06], [0.02, 1.52, -0.81], [0.04, -0.96, 2.23]]}, {"site": "B2", "mean": 2.4, "tensor": [[2.37, 0.17, 0.07], [-0.06, 2.38, -0.1], [-0.08, 0.06, 2.43]]}, {"site": "O1", "mean": -1.75, "tensor": [[-2.11, 0.27, 0.26], [0.2, -1.43, -0.28], [0.23, -0.41, -1.7]]}, {"site": "O2", "mean": -1.76, "tensor": [[-2.15, -0.17, -0.01], [-0.17, -1.61, -0.19], [-0.03, -0.18, -1.53]]}, {"site": "O3", "mean": -1.82, "tensor": [[-1.54, -0.1, 0.07], [-0.08, -1.69, 0.51], [0.06, 0.66, -2.22]]}, {"site": "O4", "mean": -1.73, "tensor": [[-1.74, -0.16, 0.04], [-0.19, -1.93, 0.45], [0.09, 0.46, -1.52]]}, {"site": "O5", "mean": -1.74, "tensor": [[-1.78, 0.31, -0.32], [0.26, -1.44, 0.44], [-0.36, 0.61, -1.99]]}]}, "structure": {"cell": {"a": 5.183, "b": 3.73, "c": 17.171, "beta": 99.62}, "sites": [["Ca", "4e", 0.225, 0.1298, 0.4268], ["Be", "4e", 0.1055, 0.2498, 0.2109], ["B", "4e", 0.2955, 0.5187, 0.5954], ["B", "4e", 0.4032, 0.7336, 0.7874], ["O", "4e", 0.0753, 0.0854, 0.1236], ["O", "4e", 0.16, 0.5358, 0.783], ["O", "4e", 0.2886, 0.7326, 0.5316], ["O", "4e", 0.372, 0.0047, 0.7234], ["O", "4e", 0.4585, 0.6042, 0.3672]], "relaxed_in": "r²SCAN", "starting_structure": "a measured one from the Crystallography Open Database"}, "ground_state": {"method": "r²SCAN", "program": "dft", "energy_above_hull_meV_per_atom": 0, "magnetic_order": "none"}, "run_times": {"this_property": ["HSE06 single point (36 atoms, 12 k-points): 31 s on 16 vCPUs (Intel Xeon).", "HSE06 DFPT permittivity and Born charges with their ground state (36 atoms, 12 k-points, further k-points of its own for the field's response): 2.9 min on 16 vCPUs (Intel Xeon).", "Together these used 54 vCPU-minutes."]}}